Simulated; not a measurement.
{"formula": "BaZnOS", "space_group": "P3m1", "property": "band gap under pressure", "method": {"name": "r²SCAN, from cells of slightly less and more volume with the shape and atoms relaxed, at 0 K", "program": "dft", "known_error": "In our tests of r²SCAN on nine mostly stiff crystals without moments, the gap's dE/d ln V was on average 1.0 eV from the measured one and its dE/dP 7 meV per GPa, though a soft crystal's error per GPa can be many times that."}, "notes": ["The remaining notes are on the crystal's structure and ground state.", "The gap in r²SCAN is typically 20 to 30% too narrow, by our tests."], "structure": {"cell": {"a": 4.025, "c": 6.111}, "sites": [["Ba", "1a", 0, 0, 0], ["Zn", "1b", "1/3", "2/3", 0.4648], ["O", "1b", "1/3", "2/3", 0.1555], ["S", "1c", "2/3", "1/3", 0.5975]], "relaxed_in": "r²SCAN", "starting_structure": "a calculated one from the Alexandria database"}, "values": {"gap_slope_with_pressure_meV_per_GPa": 35.9, "gap_slope_with_log_volume_eV": -2.25, "least_direct_gap_slope_with_log_volume_eV": -3.87, "hydrostatic_bulk_modulus_GPa": 62.8}, "ground_state": {"method": "r²SCAN", "program": "dft", "energy_above_hull_meV_per_atom": 92, "band_gap_eV": 2.74, "magnetic_order": "none"}, "notes_on_the_results": {"notes": ["With 2% less and more volume (steps of 0.02 in ln V), and the shape and atoms relaxed, the pressure changes by +1.32 and −1.20 GPa, which is a bulk modulus of 62.8 GPa. Each 1% of volume changes a by 0.31% and c by 0.39%.", "The r²SCAN gap changes by +45 meV when squeezed and by −46 meV when stretched, so dE/d ln V is −2.25 eV and dE/dP is 35.9 meV per GPa.", "The least direct gap changes by +77 meV when squeezed and by −78 meV when stretched, so its dE/d ln V is −3.87 eV and its dE/dP is 61.6 meV per GPa.", "The remaining notes are on the crystal's structure and ground state.", "The crystal lies 92 meV per atom above another structure of this formula, a measured one (COD 4310117) in space group Cmcm."]}, "run_times": {"this_property": ["r²SCAN relaxation in a fixed cell, 5 runs (4 atoms, 450 k-points): from 12 s (1 step) to 20 s (4 steps) on 4 vCPUs (Intel Xeon), summing to 82 s.", "r²SCAN single point with band energies, 3 runs (4 atoms, 144 k-points): from 10 s (bands at 47 k-points) to 11 s (bands at 64 k-points) on 4 vCPUs (Intel Xeon), summing to 32 s.", "Together these used 7.6 vCPU-minutes."]}}